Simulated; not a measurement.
{"formula": "Gd2BiO2", "space_group": "I4/mmm", "property": "dilute substitutional solute", "of": {"solute": "Zr"}, "method": {"name": "r²SCAN supercell, relaxed in a fixed cell and corrected for its strain", "program": "dft", "known_error": "In pure non-magnetic metals, plain r²SCAN missed 22 measured heats of solution by 0.13 eV on average and up to 0.5, 32 changes of volume by 0.6 Å³ and up to 3.8, with transition metals' the worst, and 18 bindings with a vacancy by 0.07 eV and up to 0.2, and all three heats at saturation were 0.3 to 0.7 eV too high; no compound was checked; no magnet was checked in this functional."}, "notes": ["One atom of Zr took the place of one of Gd or Bi or O in an antiferromagnetic supercell of 60 atoms that repeats every 11.1 Å, and the atoms were relaxed in the fixed cell. Each of three unlike sites was calculated.", "The values leave out spin–orbit coupling.", "The remaining notes are on the crystal's structure and ground state.", "Without a U, r²SCAN can turn an insulating oxide or halide with moments into a metal.", "r²SCAN can choose the wrong magnetic order in a metal."], "caution": "Some of these results are doubtful; see the notes after them.", "structure": {"cell": {"a": 3.908, "c": 13.643}, "sites": [["Gd", "4e", 0, 0, 0.3335], ["Bi", "2a", 0, 0, 0], ["O", "4d", 0, 0.5, 0.25]], "relaxed_in": "r²SCAN", "starting_structure": "a calculated one from the Materials Project"}, "values": {"replaces": "Gd", "heat_of_solution_from_its_element_eV": -2.04, "chemical_potential_of_the_replaced_atom_for_that_heat_from_its_element_eV": -2.88, "heat_of_solution_at_saturation_eV": -0.08, "change_of_volume_Å3_per_solute_atom": -9.1}, "ground_state": {"method": "r²SCAN", "program": "dft", "energy_above_hull_meV_per_atom": 0, "magnetic_order": "antiferromagnetic"}, "notes_on_the_results": {"notes": ["Its heat of solution on Gd is −2.04 eV, counted from ω-Zr (space group P6/mmm, lower in r²SCAN than its usual form), so dissolving it gives off heat. That is for the growth of the host that favours the solute most, with a chemical potential, counted from the element at 0 K, of −2.88 eV for Gd, in equilibrium with elemental Bi and solid Gd₂O₃ from the Materials Project. The heat would be 1.35 eV on Bi and 4.60 eV on O, in the growth that favours each. So those differences needn't be site preferences. The Zr prefers the site of Gd to that of Bi by 4.79 eV where the host is grown poorest in Gd, and the site of Gd to that of Bi by 1.30 eV where it is poorest in Bi or O. At saturation the heat on Gd is −0.08 eV, with chemical potentials, counted from the elements at 0 K, of −0.56 eV for Zr and −1.48 eV for Gd, in equilibrium with solid GdBi from the Materials Project and solid ZrO₂ from the Materials Project. With little or no cost even then, it may dissolve far beyond the dilute limit, or form a compound that isn't listed.", "With the Zr on Gd, relaxing moves the nearest atoms: 4 O by 0.08 Å inwards. The Zr ends 0.22 Å off the site, and as nearest neighbours has 4 O at 2.08 Å. By the cell's stress and the host's bulk modulus, each atom of Zr would shrink the crystal by 9.1 Å³, or 44% of a mean atom's volume. For the fixed cell's strain, 0.01 eV has been taken off its energy there. The Zr itself has next to no moment. The cell has a net moment of 7.01 μB.", "On Bi the Zr would change the volume by +9.5 Å³, has a moment of 1.33 μB, and has 4 Bi at 3.24 Å, 8 Gd at 3.63 to 3.75 Å and 8 O at 4.05 to 4.09 Å. On O it would change the volume by −5.6 Å³, ends 0.70 Å off the site, has a moment of 0.18 μB, and has 4 O at 2.32 to 2.44 Å.", "No site between the atoms was calculated. Each cell was relaxed again after the Zr had been pushed 0.3 Å off its place, so that no symmetry could hold it. That lowered the cell's energy by 0.21 eV for the lone Zr on O, and the results above are for that form. A lower form may still have been missed. Zero-point motion and the entropy of vibrations are left out."]}, "run_times": {"this_property": ["Choice of a supercell: 3 s on 16 vCPUs (AMD EPYC).", "r²SCAN single point (10 atoms, 864 k-points, spin-polarised): 2.2 min on 16 vCPUs (AMD EPYC).", "r²SCAN single point, 14 runs (spin-polarised): from 58 s (60 atoms, 16 k-points) to 9.4 min (60 atoms, 144 k-points) on 16 vCPUs (AMD EPYC), summing to 47 min.", "r²SCAN single point, 2 runs (60 atoms, 144 k-points, spin-polarised): 8.4 to 15 min each on 32 vCPUs.", "r²SCAN relaxation in a fixed cell, 12 runs (60 atoms, 16 k-points, spin-polarised): from 98 s (5 steps) to 6.6 min (10 steps) on 16 vCPUs (AMD EPYC), summing to 47 min.", "Together these used 38 vCPU-hours.", "Its runs, timed or not, include those on the perfect crystal, but not any shared ones behind its elements' energies and its competing phases."]}}